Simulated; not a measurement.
{"formula": "Cu2ZnSi", "space_group": "R3m", "property": "electric field gradients and quadrupole couplings", "method": {"name": "r²SCAN", "program": "dft", "known_error": "In our tests on 74 crystals, 83 quadrupole couplings of various elements lay typically 10% from the measured ones, and within 25% four times in five, though small ones can be far off."}, "notes": ["The gradients are for atoms at rest. Vzz is the tensor's principal value of largest size. A coupling is the size of eQVzz/h, for the isotope's tabulated quadrupole moment Q (Stone, IAEA, INDC(NDS)-0833, 2021). A site's number counts its element's sites in the structure's order."], "caution": "Some of these results are doubtful; see the notes after them.", "values": {"sites": {"Cu1": {"Vzz_1e21_V_per_m2": -0.14, "asymmetry": 0.0, "Vzz_axis": "along c", "isotope": "63Cu", "quadrupole_coupling_size_MHz": 0.75, "highest_NQR_line_MHz": 0.375}, "Cu2": {"Vzz_1e21_V_per_m2": 0.57, "asymmetry": 0.0, "Vzz_axis": "along c", "isotope": "63Cu", "quadrupole_coupling_size_MHz": 3.02, "highest_NQR_line_MHz": 1.51}, "Zn": {"Vzz_1e21_V_per_m2": -2.34, "asymmetry": 0.0, "isotope": "67Zn", "quadrupole_coupling_size_MHz": 6.91, "highest_NQR_line_MHz": 2.07}, "Si": {"Vzz_1e21_V_per_m2": -3.57, "asymmetry": 0.0}}}, "structure": {"cell": {"a": 2.678, "c": 24.057}, "sites": [["Cu", "3a", 0, 0, 0], ["Cu", "3a", 0, 0, 0.1727], ["Zn", "3a", 0, 0, 0.4198], ["Si", "3a", 0, 0, 0.5862]], "relaxed_in": "r²SCAN", "starting_structure": "a calculated one from the Alexandria database"}, "ground_state": {"method": "r²SCAN", "program": "dft", "energy_above_hull_meV_per_atom": 118, "magnetic_order": "none"}, "notes_on_the_results": {"notes": ["At Cu1, a coarser mesh of k-points changes the gradient by 20%.", "At Cu2, a coarser mesh of k-points changes the gradient by 9%.", "By Löwdin's projections, Cu1's d orbitals hold 9.75 electrons, and dxy + dx²−y² − (dxz + dyz)/2 − dz² is +0.05, with z along the axis of Vzz; Cu2's d orbitals hold 9.76 electrons, and dxy + dx²−y² − (dxz + dyz)/2 − dz² is +0.05, with z along the axis of Vzz. These counts move charge from anions to cations, so they compare only between sites with like neighbours, and to about 0.03 electron. A positive imbalance makes Vzz more positive, but uneven p orbitals, which aren't counted, often outweigh it.", "At Zn and Si, a coarser mesh of k-points may change the gradient by up to a quarter, or by 0.04 × 10²¹ V/m² where it is small."]}, "run_times": {"this_property": ["r²SCAN single point with electric field gradients (4 atoms, 21,296 k-points): 35 s on 16 vCPUs (Intel Xeon).", "r²SCAN single point with electric field gradients (4 atoms, 8,192 k-points): 70 s on 4 vCPUs (Intel Xeon).", "r²SCAN single point (4 atoms, 4,563 k-points): 51 s on 4 vCPUs (Intel Xeon).", "Together these used 17 vCPU-minutes."]}}